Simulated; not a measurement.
{"formula": "BaNbO3", "space_group": "P6_3/mmc", "property": "dielectric response", "method": {"name": "r²SCAN perturbation theory, at 0 K", "program": "dft", "known_error": "In our tests against measurements, in r²SCAN, electronic permittivities were typically 5% off (81 crystals)."}, "caution": "Some of these results are doubtful; see the notes after them.", "structure": {"cell": {"a": 5.976, "c": 9.415}, "sites": [["Ba", "2a", 0, 0, 0], ["Ba", "2c", "1/3", "2/3", 0.25], ["Nb", "4f", "1/3", "2/3", 0.6188], ["O", "6g", 0.5, 0, 0], ["O", "6h", 0.8264, 0.6528, 0.25]], "relaxed_in": "r²SCAN", "starting_structure": "a calculated one from the Open Quantum Materials Database"}, "values": {"static_permittivity": null, "electronic_permittivity": null, "ionic_permittivity": null, "refractive_index": null, "principal_refractive_indices": null, "birefringence": null, "reflectance_below_the_gap": null, "electronic_polarisability_Å3_per_formula_unit": null, "static_permittivity_tensor": null, "electronic_permittivity_tensor": null, "born_charges_e": null, "infrared_active_frequencies_cm-1": null, "permittivity_that_each_adds": null, "other_optical_frequencies_cm-1": null, "highest_polar_longitudinal_frequency_cm-1": null}, "ground_state": {"method": "r²SCAN", "program": "dft", "energy_above_hull_meV_per_atom": 79, "magnetic_order": "none"}, "notes_on_the_results": {"notes": ["The numbers that follow are only as calculated, and are too unsure to count as results. In r²SCAN the least direct gap is only 0.10 eV, under our limit of 0.3 eV, below which the response to a field may not be converged.", "Electronic permittivity ε∞, with the ions held: 7.20 in the plane of a and b and 10.47 along c, with a mean of 8.29. Well below the gap and above the vibrations, the mean gives a refractive index of 2.879, and the birefringence is 0.553, with the higher index for a field along c. The least direct gap is only 0.10 eV in r²SCAN, whose gaps are usually too narrow, so the electronic permittivity and the figures that grow with it may be too large. In our tests r²SCAN's ε∞ was 7% above measurement in GaAs, but 29% in Cu₂O, whose band edge has d states.", "Born charges in e, as means over directions: Ba1 +2.87, Ba2 +2.99 (principal values +2.76, +2.76 and +3.45), Nb +5.32 (principal values +4.99, +4.99 and +5.99), O1 −3.11 (principal values −6.26, −1.80 and −1.27), O2 −2.39.", "The static permittivity is too unsure to count as a result. A vibration at Γ is imaginary, at 45i cm⁻¹, so in r²SCAN the crystal would distort, unless zero-point motion or heat holds it. The ions' response holds only at a minimum. Moving the atoms along the vibration at 45i cm⁻¹ would lower the space group to P-62c. As calculated, the static permittivity would be 36.7 in the plane of a and b and 50.7 along c, with a mean of 41.4.", "Optical vibrations at Γ, without the longitudinal shift, run from 45i to 734 cm⁻¹, and number 57. The lowest optical vibration's kinetic energy is 100% O, and the highest one's 98% O. With the field that a long polar wave brings, the polar vibrations reach 708 cm⁻¹ at most, so the highest frequency is still the 734 of one that isn't polar.", "By site, the lowest vibration's kinetic energy is 62% O2 and 38% O1.", "The remaining notes are on the crystal's structure and ground state.", "The crystal lies 79 meV per atom above another structure of this formula, one from the Materials Project in space group Pm-3m.", "In r²SCAN, a gap as narrow as this crystal's is often half the real one, or less."]}, "run_times": {"this_property": ["r²SCAN DFPT Γ-point phonons, permittivity and Born charges with their ground state (20 atoms, 196 k-points, further k-points of its own for the field's response): 1.9 min on 16 vCPUs (AMD EPYC)."]}}